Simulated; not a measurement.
{"formula": "Ca4MgAu", "space_group": "F-43m", "property": "surface energy and work function", "of": {"face": "(1 0 0)", "termination": "half a plane of Ca, with Ca at 0.81 Å beneath it as cut"}, "method": {"name": "r²SCAN on a slab", "program": "dft", "known_error": "In our r²SCAN tests, work functions were 0.2 eV too low on average and up to 0.7 (37 faces of 16 crystals), and five elements' mean surface energies within 21% of measurement; compounds' are untested."}, "notes": ["The surface stress is rough: in our test on one face of a metal, it went from 0.8 to 1.9 N/m with the mesh and the thickness.", "The cut leaves half of one plane on each side, and a face that ends in a whole plane can have very different values.", "The slab is bare and stoichiometric. A learned potential (PET-OMat) chose its cut and starting positions, from which r²SCAN relaxed it. A reconstruction may have been missed, and no other thickness was tried.", "The values leave out spin–orbit coupling."], "values": {"surface_energy_J_per_m2": 0.7, "work_function_eV": 2.65, "tensile_surface_stress_averaged_over_directions_N_per_m": 0.5, "outer_atoms_move_out_from_slab_middle_A": {"Ca": -0.33}}, "structure": {"cell": {"a": 14.633}, "sites": [["Ca", "16e", 0.0969, 0.0969, 0.0969], ["Ca", "24f", 0.3094, 0, 0], ["Ca", "24g", 0.5556, 0.25, 0.25], ["Mg", "16e", 0.3273, 0.3273, 0.3273], ["Au", "16e", 0.8902, 0.8902, 0.8902]], "relaxed_in": "r²SCAN", "starting_structure": "a calculated one from the Materials Cloud three-dimensional crystals database, as copied in the data set Massive Atomic Diversity", "slab": {"atoms": 48, "thickness_A": 14.6, "surface_cell": {"a": 10.35, "b": 10.35, "gamma": 90.0}}}, "ground_state": {"method": "r²SCAN", "program": "dft", "energy_above_hull_meV_per_atom": 0, "magnetic_order": "none"}, "notes_on_the_results": {"notes": ["The cut breaks 22.4 Ca–Ca (3.70 to 3.94 Å), 7.5 Ca–Au (3.04 to 3.70 Å) and 7.5 Ca–Mg (3.58 to 3.70 Å) bonds per nm², for the two new faces together.", "Another cut of this face gives 0.64 J/m², as the mean of its two sides.", "Another cut of this face gives 0.66 J/m², as the mean of its two sides."]}, "run_times": {"this_property": ["The learned potential PET-OMat, first guess at the structure, which DFT may not use (24 atoms): 13 s on 4 vCPUs (Intel Xeon).", "The learned potential PET-OMat, screening and relaxations of candidate slabs, 3 runs (at most 112 atoms): from 80 s (1 face) to 4.5 min (8 faces) on 16 vCPUs (AMD EPYC), summing to 7.2 min.", "r²SCAN relaxation in a fixed cell, 7 runs (48 atoms, cell with vacuum): from 63 s (16 k-points, 4 steps) to 2.3 min (16 k-points, 5 steps) on 16 vCPUs (AMD EPYC), summing to 11 min.", "r²SCAN single point, 10 runs: from 62 s (48 atoms, 36 k-points, cell with vacuum) to 2.7 min (24 atoms, 312 k-points) on 16 vCPUs (AMD EPYC), summing to 17 min.", "Together these used 9.4 vCPU-hours.", "These runs were for 7 cuts of its faces together."]}}